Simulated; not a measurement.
{"formula": "K2SnI4", "space_group": "Cmmm", "property": "electric field gradients and quadrupole couplings", "method": {"name": "r²SCAN+rVV10", "program": "dft", "known_error": "In our tests on 74 crystals, 83 quadrupole couplings of various elements lay typically 10% from the measured ones, and within 25% four times in five, though small ones can be far off."}, "notes": ["The gradients are for atoms at rest. Vzz is the tensor's principal value of largest size. A coupling is the size of eQVzz/h, for the isotope's tabulated quadrupole moment Q (Stone, IAEA, INDC(NDS)-0833, 2021). A site's number counts its element's sites in the structure's order.", "Spin–orbit coupling is left out, which can move the gradients at and beside Sn and I. In our tests it moved some heavy elements' by next to nothing, and Bi's in Bi₂Se₃ by over half.", "The remaining notes are on the crystal's structure and ground state.", "The gap of a halide in r²SCAN+rVV10 is typically 25 to 35% too narrow, by our tests.", "With spin–orbit coupling a gap in r²SCAN+rVV10 is usually too narrow, so it needn't be nearer the real one than the gap without."], "structure": {"cell": {"a": 10.074, "b": 13.812, "c": 4.685}, "sites": [["K", "4e", 0.25, 0.25, 0], ["Sn", "2c", 0.5, 0, 0.5], ["I", "4g", 0.2803, 0, 0], ["I", "4j", 0, 0.2684, 0.5]], "relaxed_in": "r²SCAN+rVV10", "starting_structure": "a calculated one from the Alexandria database"}, "values": {"sites": {"K": {"Vzz_1e21_V_per_m2": -0.66, "asymmetry": 0.25, "isotope": "39K", "quadrupole_coupling_size_MHz": 0.969, "highest_NQR_line_MHz": 0.49}, "Sn": {"Vzz_1e21_V_per_m2": 1.19, "asymmetry": 0.74}, "I1": {"Vzz_1e21_V_per_m2": -16.8, "asymmetry": 0.28, "Vzz_axis": "along b (towards a neighbouring K)", "isotope": "127I", "quadrupole_coupling_size_MHz": 279, "highest_NQR_line_MHz": 82.5}, "I2": {"Vzz_1e21_V_per_m2": 16.6, "asymmetry": 0.3, "Vzz_axis": "along b (towards a neighbouring Sn)", "isotope": "127I", "quadrupole_coupling_size_MHz": 277, "highest_NQR_line_MHz": 81.6}}}, "ground_state": {"method": "r²SCAN+rVV10", "program": "dft", "energy_above_hull_meV_per_atom": 23, "magnetic_order": "none"}, "notes_on_the_results": {"notes": ["By Löwdin's projections, I1's p orbital along the axis of Vzz holds 1.91 electrons, and the two across it 1.75 each on average; I2's p orbital along the axis of Vzz holds 1.76 electrons, and the two across it 1.92 each on average. These counts move charge from anions to cations, so they compare only between sites with like neighbours, and to about 0.03 electron. In our tests an imbalance of under 0.2 electron followed the gradient poorly."]}, "run_times": {"this_property": ["r²SCAN+rVV10 single point with electric field gradients (7 atoms, 120 k-points): 12 s on 4 vCPUs (AMD EPYC).", "r²SCAN+rVV10 single point (7 atoms, 120 k-points): 13 s on 4 vCPUs (AMD EPYC).", "Together these used 1.7 vCPU-minutes."]}}